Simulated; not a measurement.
{"formula": "TiGeO4", "space_group": "Cmmm", "property": "lattice thermal conductivity", "of": {"temperature_K": 300}, "method": {"name": "the phonons' Boltzmann equation with three-phonon, four-phonon and isotope scattering, and wave-like tunnelling between branches, on forces from r²SCAN", "program": "The DFT code, phono3py 4.13 and FourPhonon 1.3, with our own scripts for the force constants", "known_error": "In our test of r²SCAN near 300 K on 44 crystals that are bonded in three dimensions, it lay typically 13% above single crystals' measured values and 50% above polycrystals', and one in ten was off by a factor of 2."}, "notes": ["The crystal is taken as perfectly ordered, and any mixing of its elements on one kind of site, as in a solid solution, would usually lower the conductivity, and greatly if their masses differ widely.", "The conductivity is a mean over directions, for the perfect lattice as it is at 0 K, whether or not that survives to this temperature.", "The force constants were fitted to the forces in 156 randomly displaced supercells, with Born charges found by perturbation theory with r²SCAN.", "The strongest bonds set the cubic forces' share, which says little of a loosely held atom.", "The carriers' medians are weighted by the heat that each mode carries, and that of the free path needn't be the product of the other two. These medians follow whichever modes still carry the heat, so more scattering can raise them.", "The carriers' speed along a direction is only its part that way, and the figures that name no direction are of the mean.", "Branches are counted from the lowest at each wavevector.", "The phonons' mesh has 1,666 wavevectors, and a listed mode's share of the heat is that of all its equivalent wavevectors together. The modes nearest Γ also stand for the longer waves that the mesh misses, so their shares, and those of the lowest frequencies, depend on the mesh.", "Tunnelling between branches is in the conductivity, and is left out of the shares of the heat and of the medians.", "The grains' walls are taken to scatter every phonon. The values by axis within one grain have the bulk crystal's tunnelling.", "Wavevectors q are in the reciprocal axes of the conventional cell.", "The remaining notes are on the crystal's structure and ground state.", "The gap in r²SCAN is typically 20 to 30% too narrow, by our tests."], "values": {"conductivity_W_per_m_K": 19, "conductivity_by_axis_W_per_m_K": {"a": 13, "b": 16, "c": 28}, "isotopically_pure_conductivity_W_per_m_K": 19, "conductivity_in_100_nm_grains_W_per_m_K": 13, "conductivity_by_axis_within_one_100_nm_grain_W_per_m_K": {"a": 8.3, "b": 11, "c": 19}, "frequency_below_which_heat_is_carried_in_100_nm_grains_cm-1": {"50%": 179, "90%": 370}, "percent_of_heat_by_the_lowest_three_branches_in_100_nm_grains": 58, "lattice_thermal_diffusivity_mm2_per_s": 6.3, "isochoric_heat_capacity_MJ_per_m3_K": 2.99, "heat_carriers": {"median_free_path_nm": 23, "median_speed_km_per_s": 4.6, "median_lifetime_ps": 4.7, "percent_of_heat_capacity_that_carries_half_the_heat": 1.9}, "heat_carriers_along_the_best_direction": {"median_speed_km_per_s": 4.5, "median_lifetime_ps": 4.0, "percent_of_heat_capacity_that_carries_half_the_heat": 1.5}, "heat_carriers_along_the_worst_direction": {"median_speed_km_per_s": 3.3, "median_lifetime_ps": 7.2, "percent_of_heat_capacity_that_carries_half_the_heat": 0.51}, "frequency_below_which_heat_is_carried_cm-1": {"50%": 133, "90%": 328}, "percent_of_heat_by_frequency_cm-1": {"0 to 50": 15, "50 to 100": 24, "100 to 150": 17, "150 to 200": 14, "200 to 250": 13, "250 to 300": 5, "300 to 350": 3, "350 to 400": 3, "400 to 450": 2, "over 450": 3}, "percent_of_heat_by_branch": {"1": 25, "2": 21, "3": 24, "4": 10, "5": 7, "6": 2, "7 to 18": 11}, "modes_that_carry_the_most_heat": [{"branch": 3, "at": "q = (0, 0, 1/17)", "equivalent_wavevectors": 2, "frequency_cm-1": 70, "speed_km_per_s": 10, "lifetime_ps": 45, "percent_of_heat": 3.5}, {"branch": 1, "at": "q = (0, 1/7, 1/17)", "equivalent_wavevectors": 4, "frequency_cm-1": 44, "speed_km_per_s": 4.8, "lifetime_ps": 71, "percent_of_heat": 2.3}, {"branch": 1, "at": "q = (0, 1/7, 0)", "equivalent_wavevectors": 2, "frequency_cm-1": 24, "speed_km_per_s": 3.3, "lifetime_ps": 240, "percent_of_heat": 2.2}, {"branch": 3, "at": "q = (1/7, 1/7, 1/17)", "equivalent_wavevectors": 8, "frequency_cm-1": 109, "speed_km_per_s": 8.7, "lifetime_ps": 11, "percent_of_heat": 2.1}, {"branch": 1, "at": "q = (1/7, 0, 0)", "equivalent_wavevectors": 2, "frequency_cm-1": 24, "speed_km_per_s": 3.3, "lifetime_ps": 200, "percent_of_heat": 1.9}, {"branch": 2, "at": "q = (0, 0, 1/17)", "equivalent_wavevectors": 2, "frequency_cm-1": 37, "speed_km_per_s": 5.2, "lifetime_ps": 88, "percent_of_heat": 1.8}, {"branch": 3, "at": "q = (0, 1/7, 1/17)", "equivalent_wavevectors": 4, "frequency_cm-1": 94, "speed_km_per_s": 9.1, "lifetime_ps": 15, "percent_of_heat": 1.8}, {"branch": 2, "at": "q = (1/7, 0, 0)", "equivalent_wavevectors": 2, "frequency_cm-1": 41, "speed_km_per_s": 5.2, "lifetime_ps": 70, "percent_of_heat": 1.7}], "heat_capacity_weighted_anharmonic_linewidth_percent_of_frequency": 2.3, "cubic_forces_at_classical_thermal_displacements_percent_of_harmonic": 12, "four_phonon_percent_of_heat_carrying_phonons_scattering": 7, "tunnelling_percent_of_conductivity": 3}, "structure": {"cell": {"a": 6.384, "b": 6.42, "c": 2.894}, "sites": [["Ti", "2a", 0, 0, 0], ["Ge", "2c", 0.5, 0, 0.5], ["O", "4h", 0.2002, 0, 0.5], ["O", "4i", 0, 0.3098, 0]], "relaxed_in": "r²SCAN", "starting_structure": "a calculated one, made by putting other elements into a structure from the Materials Project or the Crystallography Open Database and relaxing it with the learned potential PET-OMat"}, "ground_state": {"method": "r²SCAN", "program": "dft", "energy_above_hull_meV_per_atom": 15, "magnetic_order": "none"}, "notes_on_the_results": {"notes": ["The conductivity would be 7% higher without four-phonon scattering, and unchanged in the relaxation-time approximation.", "Our own correction for the longest sound waves, which phono3py's mesh samples poorly, gives 11% of the conductivity.", "Tunnelling isn't calculated again for the mean values without four-phonon scattering, with one isotope of each element and in grains, but is held at 0.48 W/(m K).", "By the fitted force constants, the lowest optical mode at Γ is 136 cm⁻¹, moving the atoms mostly along c, with 73% of its kinetic energy on Ti and 19% on Ge; and the lowest mode of the waves that double the cell, at the zone-boundary point q = (1, 0, 0), is 115 cm⁻¹, with 54% of its kinetic energy on Ge, 33% on Ti and 12% on O.", "A separate calculation of its harmonic spectrum, by frozen waves, found no imaginary mode at its own wavevectors."]}, "run_times": {"this_property": ["Drawing of randomly displaced supercells: 1 s on 4 vCPUs (AMD EPYC).", "r²SCAN single point, 156 runs: from 8 s (18 atoms, 36 k-points) to 40 s (30 atoms, 24 k-points) on 4 vCPUs, summing to 43 min.", "r²SCAN single point, 4 runs: from 8 s (18 atoms, 100 k-points) to 16 s (30 atoms, 4×4×4 k-mesh) on 16 vCPUs (AMD EPYC), summing to 46 s.", "r²SCAN DFPT permittivity and Born charges with their ground state (6 atoms, 252 k-points, further k-points of its own for the field's response): 15 s on 4 vCPUs (AMD EPYC 9R45).", "phono3py and FourPhonon, phonon Boltzmann transport with three-phonon scattering and randomly sampled four-phonon processes, after a fit of force constants to given forces (6 atoms, 1,666 three-phonon q-points): 2.8 min on 16 vCPUs (Intel Xeon).", "Together these used 3.8 vCPU-hours."]}}